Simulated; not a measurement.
{"formula": "FeCoGa2", "space_group": "P4/mmm", "property": "electron–phonon coupling and superconductivity", "method": {"name": "An attempt at harmonic phonons and their coupling to the electrons by linear response in r²SCAN, without spin–orbit coupling, and then at the isotropic Eliashberg equations, with an assumed μ* of 0.13, the conventional value (arXiv:cond-mat/9604124), which we take at the phonons' root mean square energy", "program": "dft", "known_error": "In our tests on 39 superconductors it gave 0.3 to 5.5 times the measured transition temperature, and typically 1.3 times, on 20 its λ was typically 1.5 times the value inferred from experiment, and a few metals that hardly superconduct, or don't, got transitions of up to 12 K."}, "notes": ["The remaining notes are on the crystal's structure and ground state.", "r²SCAN puts the magnetic metals Cr, Fe and Co too low in energy beside many of their compounds, so one that has been made can seem unstable, most of all where that element is among its competing phases.", "r²SCAN can give a metal moments that are too large, or that the real one lacks, and can choose the wrong order."], "caution": "Some of these results are doubtful; see the notes after them.", "structure": {"cell": {"a": 4.188, "c": 2.751}, "sites": [["Fe", "1a", 0, 0, 0], ["Co", "1c", 0.5, 0.5, 0], ["Ga", "2e", 0, 0.5, 0.5]], "relaxed_in": "r²SCAN", "starting_structure": "a calculated one from the Open Quantum Materials Database"}, "values": {"electron_phonon_coupling_lambda": null, "superconducting_temperature_K": null}, "ground_state": {"method": "r²SCAN", "program": "dft", "energy_above_hull_meV_per_atom": 128, "magnetic_order": "antiferromagnetic"}, "notes_on_the_results": {"notes": ["No value is given. The ground state has moments, which a run in PBEsol didn't keep, and this calculation is of the crystal without them.", "The run's numbers follow all the same. They may be far off.", "The DFT code relaxed the crystal again in r²SCAN, where its volume is 4.3% smaller and its cell's proportions change by 8%. Linear response gave its harmonic phonons and their coupling to the electrons, on a mesh that stands for a supercell 11 Å wide. The electrons' smearing of 0.4 eV, with which the phonons were calculated, can hide a weak charge-density wave. For the sums over the Fermi surface, the phonons and their coupling were interpolated onto a much denser mesh.", "Coupling: λ = 0.10, with 0.43 states per eV per atom at r²SCAN's Fermi level. The phonons that couple have a logarithmic mean of 22.0 meV and a root mean square of 24.5 meV, so λ⟨ω²⟩ = 62 meV². That product goes inversely as the mass of the atoms that move, so it weighs light atoms most, and compares the strength of scattering only between crystals of like masses. The highest phonon is 39.6 meV.", "Phonons under 23.2 meV give half of λ. By wavevector, the 39% of the zone that couples most strongly gives half. The three lowest of the 12 branches give 33%. By the atoms that move, Fe gives 0.03, Co gives 0.03 and Ga gives 0.05.", "Transition: the isotropic Eliashberg equations give none down to 0.1 K with an assumed repulsion of μ* = 0.13, or even 0.10.", "The coupling makes the electrons 1 + λ = 1.10 times as heavy, and with that their heat capacity over the temperature is γ = 4.50 mJ/(mol K²) per formula unit. The bands alone give a plasma energy of E = 4.8 eV and a Fermi speed of v = 0.49 × 10⁶ m/s, in the mean over directions. With no isotropic transition, no gap, penetration depth or coherence length is given.", "With an eighth of the points on the mesh for the Fermi surface, λ comes out within 1%. The full mesh's density of states is within 3% of the converged one. The phonons' own mesh wasn't refined. At q = (0.5, 0, 0), q = (0.5, 0, 0.5), q = (0.5, 0.5, 0) and q = (0.5, 0.5, 0.5) in the reciprocal axes of the cell that is given, where a distortion would double the primitive cell, the phonons are merely interpolated, so an instability there could be missed.", "The remaining notes are on the crystal's structure and ground state.", "Another structure of this formula, one from the Materials Project in space group P4/mmm too but with its atoms arranged differently, lies 35 meV per atom below the crystal."]}, "run_times": {"this_property": ["r²SCAN single point (4 atoms, 180 k-points): 3 s on 4 vCPUs (Intel Xeon).", "r²SCAN relaxation (4 atoms, 784 k-points, 6 steps): 9 s on 4 vCPUs (Intel Xeon).", "r²SCAN relaxation (4 atoms, 4,536 k-points, 4 steps): 8 s on 16 vCPUs (Intel Xeon).", "r²SCAN DFPT electron–phonon coupling with its ground state, Boltzmann resistivity and Eliashberg equations (4 atoms, 972 k-points, 36-point q-mesh, 18,432-point fine k- and q-mesh): 3.7 min on 60 vCPUs (Intel Xeon).", "Together these used 3.8 vCPU-hours."]}}